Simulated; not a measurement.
{"formula": "OsAs2", "space_group": "Pnnm", "property": "relaxed structure and ground state", "method": {"name": "r²SCAN-L", "program": "VASP 6.6.1", "in_general": "The crystal is relaxed with density functional theory in VASP, a plane-wave PAW code, using r²SCAN-L, a meta-GGA functional that takes the density's Laplacian in place of the orbitals' kinetic energy, with spin. DFT starts from a learned potential's guess (PET-MAD or PET-OMat) where that lies near the starting structure, and from the starting structure too where the guess goes far. A few collinear magnetic orders are tried wherever a moment survives, and the relaxation keeps the starting symmetry unless such an order lowers it. All this is at 0 K, for perfectly ordered crystals, without zero-point energy, spin–orbit coupling, a Hubbard U or long-range dispersion forces. VASP gives the energies, forces and stresses, and our own optimiser moves the atoms and the cell, with the stress corrected for the finite cutoff. With moments it converges badly in VASP at these settings. In our tests on 16 small magnets a tenth of its runs failed, and only four crystals had a result after four or more hours on 16 CPUs. Four elements that it doesn't take here converged in it to energies that seem too low by over 0.1 eV per atom, and a compound could do the same.", "caveats": ["In our tests this functional took one or more elements, which it isn't run on, to energies that seem too low by over 0.1 eV per atom. A compound could do the same."]}, "values": {"volume_Å3_per_atom": 17.38, "density_g_per_cm3": 10.83, "formation_energy_eV_per_atom": -0.215, "band_gap_eV": 0.64, "least_direct_gap_eV": 0.92, "magnetic_order": "none"}, "structure": {"cell": {"a": 5.452, "b": 6.25, "c": 3.061}, "sites": [["Os", "2a", 0, 0, 0], ["As", "4g", 0.1711, 0.3661, 0]], "relaxed_in": "r²SCAN-L", "starting_structure": "a measured one from the Crystallography Open Database", "before_relaxation": {"space_group": "Pnnm", "cell": {"a": 5.412, "b": 6.19, "c": 3.013}, "sites": [["Os", "2a", 0, 0, 0], ["As", "4g", 0.1701, 0.3671, 0]]}}, "measured": ["Measured at an unlisted temperature: a = 5.412 Å, b = 6.190 Å and c = 3.013 Å (Acta Chemica Scandinavica A 31, 253, 1977; COD 9009917). The relaxed volume is 3.3% larger. In the measured cell, the relaxed fractional coordinates put every atom within 0.01 Å of its measured place."], "notes_on_the_results": {"notes": ["Relaxed OsAs₂: space group Pnnm, 6 atoms in the primitive cell, 17.38 Å³ per atom, 10.83 g/cm³", "Neighbours: Os has 6 As (2 at 2.47 and 4 at 2.50 Å) and 2 Os at 3.06 Å [OsAs₆ octahedron, angles 75 to 105°]. As has 3 Os (1 at 2.47 and 2 at 2.50 Å) and 1 As at 2.51 Å.", "Formation energy: −0.215 eV per atom, from hcp Os (space group P6_3/mmc) and grey As (space group R-3m).", "Magnetism: no moments survive from a start with parallel spins.", "Band gap (r²SCAN-L): 0.64 eV, indirect, from a point near k = (0, 0.37, 0.18) to a point near k = (0.5, 0.5, 0.28). The least direct gap is 0.92 eV, at a point near k = (0.01, 0.26, 0.22). Here k is in the reciprocal axes of the conventional cell."]}, "run_times": {"this_calculation": ["The learned potential PET-MAD, first guess at the structure, which DFT may not use (6 atoms): 12 s on 4 vCPUs (AMD EPYC).", "VASP, r²SCAN-L single point, 2 runs (6 atoms): 1.7 min (200 k-points) and 2.1 min (54 k-points, spin-polarised, light settings) on 4 vCPUs.", "The learned potential PET-OMat, finite-difference Hessian to precondition DFT's relaxation (6 atoms): 9 s on 4 vCPUs (AMD EPYC).", "VASP, r²SCAN-L relaxation (6 atoms, 54 k-points, 4 steps): 4.1 min on 4 vCPUs (AMD EPYC).", "VASP, r²SCAN-L single point with band energies (6 atoms, 200 k-points, bands at 329 k-points): 6.3 min on 16 vCPUs (AMD EPYC).", "Together these used 2.2 vCPU-hours."]}}